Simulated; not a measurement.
{"formula": "Sr2VO4", "space_group": "P2_1/c", "property": "band gap and magnetic moments under pressure", "method": {"name": "r²SCAN+U (U = 1 eV on V), from cells of slightly less and more volume with the shape and atoms relaxed, at 0 K", "program": "dft", "known_error": "In our tests of r²SCAN on nine mostly stiff crystals without moments, the gap's dE/d ln V was on average 1.0 eV from the measured one and its dE/dP 7 meV per GPa, though a soft crystal's error per GPa can be many times that, and those tests say nothing of a magnet's slopes."}, "notes": ["The remaining notes are on the crystal's structure and ground state.", "r²SCAN+U can choose the wrong magnetic order, or give one to a crystal that really has none.", "A U can give moments to a compound with one d electron that really has none, as it does the metal SrVO₃, and VO₂, whose ions really pair."], "caution": "Some of these results are doubtful; see the notes after them.", "structure": {"cell": {"a": 5.978, "b": 7.307, "c": 10.887, "beta": 116.88}, "sites": [["Sr", "4e", 0.012, 0.0061, 0.2996], ["Sr", "4e", 0.2965, 0.6536, 0.568], ["V", "4e", 0.3513, 0.218, 0.5835], ["O", "4e", 0.1404, 0.1641, 0.1332], ["O", "4e", 0.2694, 0.5148, 0.0719], ["O", "4e", 0.2783, 0.1619, 0.9249], ["O", "4e", 0.3159, 0.7398, 0.814]], "relaxed_in": "r²SCAN+U (U = 1 eV on V)", "starting_structure": "a guess, made by putting other elements into another crystal's structure, and relaxing or resizing it with learned potentials"}, "values": {"gap_slope_with_pressure_meV_per_GPa": 2.6, "gap_slope_with_log_volume_eV": -0.22, "least_direct_gap_slope_with_log_volume_eV": -0.41, "log_moment_slope_with_log_volume": 0.14, "hydrostatic_bulk_modulus_GPa": 86.4}, "measured": ["Measured on Sr2VO4 (I4/mmm): bulk modulus 135 GPa (powder, Vinet fit)."], "ground_state": {"method": "r²SCAN+U", "program": "dft", "energy_above_hull_meV_per_atom": 20, "band_gap_eV": 1.2, "magnetic_order": "antiferromagnetic", "kind_of_order_is_decided_in_this_method": false}, "notes_on_the_results": {"notes": ["With 2% less and more volume (steps of 0.02 in ln V), and the shape and atoms relaxed, in the same magnetic order, the pressure changes by +1.80 and −1.66 GPa, which is a bulk modulus of 86.4 GPa. Each 1% of volume changes a by 0.33%, b by 0.28% and c by 0.35%, and the angles too.", "The r²SCAN+U gap changes by +5 meV when squeezed and by −4 meV when stretched, so dE/d ln V is −0.22 eV and dE/dP is 2.6 meV per GPa.", "The least direct gap changes by +10 meV when squeezed and by −6 meV when stretched, so its dE/d ln V is −0.41 eV and its dE/dP is 4.8 meV per GPa.", "The integral of the spin density's size, which is 0.16 μB per atom, changes by −0.28% when squeezed and by +0.28% when stretched, so d ln m/d ln V is 0.14.", "A slope of under 1 eV in the volume is within the method's error, so even its sign is unsure.", "The remaining notes are on the crystal's structure and ground state.", "Another structure of this formula, a measured one (COD 1008477) in space group I4/mmm, lies 20 meV per atom below the crystal.", "The magnetic order is undecided, since the lowest states are too close to rank with confidence.", "The gap depends on the order: in r²SCAN+U and on the same k-points, another state, with a net moment of 1.0 μB per formula unit, has a gap that is 0.17 eV narrower."]}, "run_times": {"this_property": ["r²SCAN+U relaxation in a fixed cell, 9 runs (28 atoms, 90 k-points, spin-polarised): from 58 s (1 step) to 2.5 min (5 steps) on 16 vCPUs (AMD EPYC), summing to 18 min.", "r²SCAN+U single point with band energies, 3 runs (28 atoms, 90 k-points, spin-polarised): from 57 s (bands at 32 k-points) to 88 s (bands at 60 k-points) on 16 vCPUs (AMD EPYC), summing to 3.5 min.", "Together these used 5.6 vCPU-hours."]}}